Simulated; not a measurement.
{"formula": "Y3MgAu3In2", "space_group": "Amm2", "property": "plasma frequency and Fermi velocity", "method": {"name": "r²SCAN", "program": "The DFT code and BoltzTraP2 26.3.1", "known_error": "In our tests on 28 metals, its plasma frequencies missed the measured ones by 13% in the median and were mostly too high, most of all in the magnets Fe and FeSn, at 1.7 and 2.6 times the measured."}, "notes": ["BoltzTraP2 interpolated the bands from 453 irreducible k-points. The sums over the Fermi surface are at 300 K, without spin–orbit coupling. The plasma frequency is Drude's, unscreened. All electrons are taken to have one mean free path λ, which isn't calculated. Correlations that make electrons heavier are left out."], "structure": {"cell": {"a": 3.95, "b": 13.444, "c": 7.696}, "sites": [["Y", "2a", 0, 0, 0], ["Y", "4d", 0, 0.2042, 0.3904], ["Mg", "2b", 0.5, 0, 0.3408], ["Au", "2a", 0, 0, 0.5819], ["Au", "4e", 0.5, 0.1625, 0.0995], ["In", "4e", 0.5, 0.1297, 0.7209]], "relaxed_in": "r²SCAN", "starting_structure": "a calculated one from the Open Quantum Materials Database"}, "values": {"plasma_frequency_eV": 3.59, "rms_fermi_velocity_1e5_m_per_s": 4.81, "resistivity_times_mean_free_path_1e-16_ohm_m2": 19.9, "lowest_plasma_frequency_eV": 2.29, "highest_plasma_frequency_eV": 5.28, "resistivity_times_mean_free_path_along_best_axis_1e-16_ohm_m2": 9.34, "resistivity_times_mean_free_path_along_worst_axis_1e-16_ohm_m2": 46.6}, "ground_state": {"method": "r²SCAN", "program": "dft", "energy_above_hull_meV_per_atom": 0, "magnetic_order": "none"}, "notes_on_the_results": {"notes": ["The plasma frequency is 5.28 eV along a, 2.35 along c and 2.29 along b, with a root mean square of 3.59. On their own k-mesh, these sums have 0.48 states per eV and atom at the Fermi level.", "The resistivity times λ is 9.34 × 10⁻¹⁶ Ω m² along a, 45.1 along c and 46.6 along b, with a harmonic mean of 19.9."]}, "run_times": {"this_property": ["r²SCAN single point with band energies (9 atoms, 210 k-points, bands at 73 k-points): 34 s on 4 vCPUs (AMD EPYC).", "r²SCAN single point with band energies, 4 runs (9 atoms, 210 k-points): from 22 s (bands at 175 k-points) to 34 s (bands at 320 k-points) on 16 vCPUs, summing to 1.8 min.", "BoltzTraP2, band interpolation and Boltzmann transport, 3 runs (9 atoms, 6 bands): from 6 s (73 irreducible k-points) to 8 s (175 irreducible k-points) on 4 vCPUs (Intel Xeon), summing to 20 s.", "Together these used 32 vCPU-minutes."]}}